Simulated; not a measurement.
{"formula": "Ti2Cu", "space_group": "Cmcm", "property": "electric field gradients and quadrupole couplings", "method": {"name": "r²SCAN", "program": "dft", "known_error": "In our tests on 74 crystals, none a known magnet or with a U, 83 quadrupole couplings lay typically 10% from the measured ones, but small ones can be far off, and in four salts with nearly degenerate d orbitals Fe's Mössbauer splittings were mostly 1.6 to 3 times too large."}, "notes": ["The gradients are for atoms at rest. Vzz is the tensor's principal value of largest size. A coupling is the size of eQVzz/h, for the isotope's tabulated quadrupole moment Q (Stone, IAEA, INDC(NDS)-0833, 2021). A site's number counts its element's sites in the structure's order.", "The gradients are those of the magnetic state, whose order, uneven filling of the orbitals or slight distortion can give a site a gradient or an asymmetry that the structure's symmetry forbids. Where it makes a site's atoms differ, the largest is given. An NQR line leaves out the hyperfine field of that order, which would split it.", "The remaining notes are on the crystal's structure and ground state.", "r²SCAN can give a metal moments that are too large, or that the real one lacks, and can choose the wrong order."], "caution": "Some of these results are doubtful; see the notes after them.", "structure": {"cell": {"a": 2.825, "b": 14.569, "c": 4.423}, "sites": [["Ti", "4c", 0, 0.0981, 0.25], ["Ti", "4c", 0, 0.782, 0.25], ["Cu", "4c", 0, 0.4468, 0.25]], "relaxed_in": "r²SCAN", "starting_structure": "a calculated one from the Open Quantum Materials Database"}, "values": {"sites": {"Ti1": {"Vzz_1e21_V_per_m2": 1.42, "asymmetry": 0.91, "isotope": "49Ti", "quadrupole_coupling_size_MHz": 8.51, "highest_NQR_line_MHz": 1.66}, "Ti2": {"Vzz_1e21_V_per_m2": 2.79, "asymmetry": 0.08, "isotope": "49Ti", "quadrupole_coupling_size_MHz": 16.7, "highest_NQR_line_MHz": 3.57}, "Cu": {"Vzz_1e21_V_per_m2": 1.01, "asymmetry": 0.83, "Vzz_axis": "along a (towards a neighbouring Cu)", "isotope": "63Cu", "quadrupole_coupling_size_MHz": 5.37, "highest_NQR_line_MHz": 2.98}}}, "ground_state": {"method": "r²SCAN", "program": "dft", "energy_above_hull_meV_per_atom": 65, "magnetic_order": "antiferromagnetic"}, "notes_on_the_results": {"notes": ["By Löwdin's projections, Cu's d orbitals hold 9.66 electrons, and dxy + dx²−y² − (dxz + dyz)/2 − dz² is −0.02, with z along the axis of Vzz. These counts move charge from anions to cations, so they compare only between sites with like neighbours, and to about 0.03 electron. A positive imbalance makes Vzz more positive, but uneven p orbitals, which aren't counted, often outweigh it.", "At Ti1 and Ti2, a coarser mesh of k-points may change the gradient by up to a quarter, or by 0.04 × 10²¹ V/m² where it is small.", "Where the asymmetry is near 1, Vzz's sign and axis say little.", "The remaining notes are on the crystal's structure and ground state.", "The crystal's relaxation moved far from the starting structure.", "The crystal lies 65 meV per atom above another structure of this formula, one from the Materials Project in space group I4/mmm."]}, "run_times": {"this_property": ["r²SCAN single point with electric field gradients, 2 runs (12 atoms, spin-polarised): 53 s (540 k-points) and 62 s (960 k-points) on 16 vCPUs (Intel Xeon).", "r²SCAN single point (12 atoms, 480 k-points, spin-polarised): 68 s on 16 vCPUs (Intel Xeon).", "Together these used 49 vCPU-minutes."]}}